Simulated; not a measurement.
{"formula": "Sc2Nb4Sn3C3", "space_group": "C2/c", "property": "Mössbauer parameters", "of": {"nucleus": "119Sn"}, "method": {"name": "r²SCAN", "program": "dft", "known_error": "In our tests its isomer shifts missed 27 measured ones by 0.12 mm/s on average, and its splittings were typically a quarter off, and too large for tin(II)."}, "notes": ["The parameters are for atoms at rest. Velocities are for the γ ray of 23.87 keV. The splitting has the sign of eQVzz, for the excited level's tabulated quadrupole moment Q of −132 mb (Stone, IAEA, INDC(NDS)-0833, 2021). A site's number counts its element's sites in the structure's order.", "The isomer shift is against CaSnO₃ or SnO₂, from the density at the nucleus by a straight line that is fitted to the measured shifts of 27 sites. How well it ranks similar crystals hasn't been tested.", "Spin–orbit coupling is left out, which can move the gradients at and beside Sn. In our tests it moved some heavy elements' by next to nothing, and Bi's in Bi₂Se₃ by over half."], "values": {"sites": {"Sn1": {"isomer_shift_mm_per_s": 2.05, "quadrupole_splitting_mm_per_s": 2.37, "Vzz_1e21_V_per_m2": -28.5, "asymmetry": 0.05, "Vzz_axis": "at 41° to its shortest bond (to Sc)"}, "Sn2": {"isomer_shift_mm_per_s": 2.02, "quadrupole_splitting_mm_per_s": 2.32, "Vzz_1e21_V_per_m2": -28.0, "asymmetry": 0.06, "Vzz_axis": "at 40° to its shortest bond (to Sc)"}}, "mean_isomer_shift_mm_per_s": 2.03}, "structure": {"cell": {"a": 9.761, "b": 5.639, "c": 14.609, "beta": 103}, "sites": [["Sc", "8f", 0.0495, 0.0802, 0.9095], ["Nb", "8f", 0.1099, 0.4089, 0.0807], ["Nb", "8f", 0.2269, 0.4197, 0.4192], ["Sn", "4e", 0, 0.5671, 0.25], ["Sn", "8f", 0.1754, 0.0909, 0.2517], ["C", "4c", 0.25, 0.25, 0], ["C", "8f", 0.0859, 0.2568, 0.5001]], "relaxed_in": "r²SCAN", "starting_structure": "a calculated one from the Open Quantum Materials Database"}, "ground_state": {"method": "r²SCAN", "program": "dft", "energy_above_hull_meV_per_atom": 4, "magnetic_order": "none"}, "notes_on_the_results": {"notes": ["By Löwdin's projections, Sn1's valence shell holds 1.42 s and 2.82 p electrons, of which the p orbital along the axis of Vzz holds 1.20 electrons, and the two across it 0.81 each on average; Sn2's valence shell holds 1.41 s and 2.84 p electrons, of which the p orbital along the axis of Vzz holds 1.19 electrons, and the two across it 0.82 each on average. These counts move charge from anions to cations, so they compare only between sites with like neighbours, and to about 0.03 electron. In our tests such counts followed large changes of a gradient, but not always those of about 10%. In a few test crystals an s electron was worth about +3.6 mm/s of shift, and a p electron −0.4."]}, "run_times": {"this_property": ["r²SCAN single point with electric field gradients, 2 runs (24 atoms): 28 s (243 k-points) and 71 s (540 k-points) on 16 vCPUs (Intel Xeon).", "r²SCAN single point (24 atoms, 243 k-points): 55 s on 16 vCPUs (Intel Xeon).", "Together these used 41 vCPU-minutes."]}}